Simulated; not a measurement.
{"formula": "Ca2Pd6SiP", "space_group": "Pmmn", "property": "optical response and colour of a metal", "method": {"name": "r²SCAN", "program": "dft", "known_error": "In our tests on 21 metals, its reflectance near 633 nm missed the measured one by 4 percentage points in the median, but by 19 to 28 in copper, TiN and AuAl₂, and in an earlier test by 38 in VN."}, "notes": ["The spectrum is that of independent particles, without local fields or spin–orbit coupling. The free electrons' damping isn't calculated, but taken as 0.1 eV. The transitions between bands are smeared by 0.1 eV, and their lifetimes, which would smooth peaks and dips, are left out.", "A reflectance is a flat surface's at normal incidence, and the colour is that of its mirror reflection in daylight. They and ε are means over polarisations. The film is free-standing and has that mean ε, and the sunlight is AM1.5G. The sphere is far smaller than the wavelength, and a value for a range is a mean over photon energy.", "The lowest plasmon is taken as the first energy at which ε₁ rises through zero with an ε₂ under 2, or under 5 if that zero is sharp. The strongest peak of energy loss can lie far higher. Over 8 eV ε₁ often grazes zero, so the plasmon can be many eV wide, and another zero could have counted. Its energy hasn't been tested against measurement."], "values": {"unscreened_plasma_energy_of_free_electrons_eV": 3.12, "least_unscreened_plasma_energy_over_polarisations_eV": 2.74, "polarisation_of_plasmon_and_onset": "along c", "lowest_plasmon_eV": 10.7, "interband_onset_eV": null, "reflectance_percent": {"450 nm": 48, "550 nm": 46, "633 nm": 47, "650 nm": 47}, "permittivity_at_633_nm": {"ε1": 0.07, "ε2": 14}, "interband_ε2": {"0.5 eV": 64, "0.75 eV": 28, "1 eV": 20, "1.25 eV": 19, "1.5 eV": 18, "2 eV": 13, "3 eV": 11, "5 eV": 4.9}, "colour_CIELAB": {"L*": 74, "a*": 1, "b*": -2, "C*": 2}, "sunlight_absorbed_by_an_opaque_piece_percent": 46, "daylight_through_a_10_nm_film_percent": 33, "width_of_hyperbolic_range_eV": 0.0, "absorption_of_a_small_sphere_in_water_um2_per_um3": {"400 to 700 nm": 20, "700 to 1350 nm": 8.0}, "mean_interband_ε2_from_800_to_2500_nm": 26}, "structure": {"origin_choice": 2, "cell": {"a": 5.615, "b": 8.675, "c": 7.661}, "sites": [["Ca", "4e", 0.25, 0.5132, 0.2279], ["Pd", "4e", 0.25, 0.0002, 0.6302], ["Pd", "4f", 0.006, 0.25, 0.499], ["Pd", "4f", 0.0074, 0.25, 0.0192], ["Si", "2a", 0.25, 0.25, 0.7637], ["P", "2b", 0.25, 0.75, 0.7463]], "relaxed_in": "r²SCAN", "starting_structure": "a calculated one from the Alexandria database"}, "ground_state": {"method": "r²SCAN", "program": "dft", "energy_above_hull_meV_per_atom": 96, "magnetic_order": "none"}, "notes_on_the_results": {"notes": ["The free electrons' plasma energy is 3.12 eV (2.7 along a, 3.0 along b and 3.6 along c). The plasmon is given for light polarised along c, where the crystal conducts best. That polarisation's ε₁ first rises through zero at 1.14 eV, but with an ε₂ of 23 that is too damped to count as a plasmon. The lowest zero that is sharp, or has little loss, is the plasmon at 10.70 eV.", "For light polarised along c, the ε₂ of the transitions between bands is already over 1 at 0.3 eV, the lowest energy that is looked at, so no onset is given. A clear window, in which it stays under 1 just above the plasmon, is looked for only where the plasmon lies under 5 eV.", "At 633 nm, by axis, ε is 1.0 + 11i along a, 0.31 + 15i along b and −1.2 + 15i along c. Depending on the polarisation, it reflects 42% along a, 49% along b and 51% along c, a contrast of 9 points.", "The absorption of a small sphere of it in water has no strong, clear peak between 0.5 and 5 eV, but rises to 74 μm² per μm³ by 5 eV. The sphere's plasmon needs ε₁ near −3.5 and a small ε₂.", "From 6.47 eV to 8 eV, the highest that is looked at, ε₁ is negative for one polarisation and positive for another, and that is the widest of several such stretches. But to count as hyperbolic it has to be larger in size than ε₂ in both, and no such range is 0.05 eV wide. Within that stretch it comes nearest at 7.36 eV, where ε is 1.3 + 3.7i along a, 0.72 + 3.7i along b and −1.1 + 3.8i along c."]}, "run_times": {"this_property": ["r²SCAN single point with independent-particle optics (20 atoms, 180 k-points, 90-point k-mesh for the optics, 328 bands, k·p interpolation between the k-points): 2.2 min on 16 vCPUs (Intel Xeon)."]}}